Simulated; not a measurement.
{"formula": "Ba2BiInSe5", "space_group": "Cmc2_1", "property": "the band gap in LAK, TASK, mTASK or HLE17, semilocal stand-ins for a hybrid", "method": {"name": "a meta-GGA made for gaps, starting from the crystal as relaxed in r²SCAN+rVV10", "program": "VASP 6.6.1", "settings": {"functional": "LAK"}, "run_in": "LAK", "in_general": "Each meta-GGA is self-consistent on the ground state's structure and magnetic order, without spin–orbit coupling. In our tests against measured gaps, mean errors for s–p semiconductors and wide-gap insulators were: TASK +0.1 and −0.5 eV, mTASK +0.4 and +0.5, LAK −0.2 and −2.4, HLE17 −0.3 and −1.7, and r²SCAN −0.6 and −2.5. All were low for oxides with empty d shells, and TASK averaged −0.7 in oxides and fluorides. VASP gives the levels, and our own scripts find the band edges. Any check in GPAW calls Libxc through a wrapper of our own for LAK and HLE17, and makes some of its PAW files afresh."}, "structure": {"cell": {"a": 4.325, "b": 19.093, "c": 13.23}, "sites": [["Ba", "4a", 0, 0.1134, 0], ["Ba", "4a", 0, 0.129, 0.3735], ["Bi", "4a", 0, 0.2163, 0.6632], ["In", "4a", 0, 0.442, 0.2438], ["Se", "4a", 0, 0.045, 0.6322], ["Se", "4a", 0, 0.2847, 0.0177], ["Se", "4a", 0, 0.3125, 0.32], ["Se", "4a", 0, 0.3585, 0.6843], ["Se", "4a", 0, 0.4957, 0.914]], "relaxed_in": "r²SCAN+rVV10", "starting_structure": "a measured one from the Crystallography Open Database"}, "values": {"band_gap_in_LAK_in_eV": 1.71, "excess_of_the_least_direct_gap_over_the_band_gap_in_LAK_in_eV": 0.26}, "notes_on_the_results": {"notes": ["Band gap in LAK, by VASP, on the structure that r²SCAN+rVV10 gave: 1.71 eV, indirect, from a point near k = (0.26, 0.97, 0) to Γ. The least direct gap is 1.98 eV, at Γ. Here k is in the reciprocal axes of the conventional cell.", "Band gap in r²SCAN+rVV10 itself, by our DFT code in the ground state: 1.41 eV, indirect, from a point near k = (0.26, 1, 0) to Γ."]}, "run_times": {"this_calculation": ["VASP, LAK ground state and band-edge search (18 atoms, 20 k-points): 20 min on 16 vCPUs (Intel Xeon)."]}}